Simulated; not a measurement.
{"formula": "Ag5BiTe4", "space_group": "Pmmn", "property": "relaxed structure and formation energy", "method": {"name": "r²SCAN+rVV10", "program": "dft", "known_error": "On compounds with a large volume per atom in our tests, it missed measured formation enthalpies by 0.06 eV per atom and volumes by 1.7% on average. Its competing phases and elements may have used any of our builds. Put on one zero, their energies agreed within 0.13 meV per atom in nine of ten, but about one magnetic run in fifty ended in another state."}, "notes": ["A learned potential took the relaxation's first steps, and DFT finished it. No distortion of lower symmetry was looked for, except any that an order of spins or orbitals brings, so the crystal may be unstable against one.", "The values with spin–orbit coupling rest on a further run, with no atom moved. All the others leave it out. In our tests on four compounds of Pb, formation energies lay 0.12 eV per atom below measured enthalpies on average without the coupling, and 0.03 below with it.", "The hull is built from a list of measured and predicted phases of these elements, in the same method. Most of those were relaxed by a learned potential and then loosely by DFT, which in a few left the potential's cell as it was.", "In our tests the cohesive energies of 22 transition metals missed by 0.4 eV per atom on average, and a compound carries its elements' errors in proportion.", "Without spin–orbit coupling, which lowers free atoms of Tl, Pb, Bi and Po, the cohesive energy is too high.", "A label such as Ag1 counts that element's sites, in the structure's order.", "The formation energy is relative to fcc Ag, rhombohedral Bi and trigonal Te.", "Our list of phases has no other structure of this formula, so none was compared.", "Its band edges weren't searched for again with spin–orbit coupling, so its gap with that may be too wide. Its two gaps alone don't show whether spin–orbit coupling has inverted the bands.", "r²SCAN+rVV10 puts Cu's and Ag's filled d levels too high, so such a compound's gap is typically 0.6 to 1.1 eV too narrow, and can close."], "caution": "Some of these results are doubtful; see the notes after them.", "values": {"formation_energy_eV_per_atom": -0.087, "energy_above_hull_meV_per_atom": 41, "cohesive_energy_eV_per_atom": 2.93, "band_gap_eV": 0.17, "gap_is_direct": false, "least_direct_gap_eV": 0.34, "density_g_per_cm3": 8.07, "volume_Å3_per_atom": 25.9, "magnetic_order": "none", "formation_energy_with_spin_orbit_eV_per_atom": -0.063, "band_gap_with_spin_orbit_eV": 0.15, "least_direct_gap_with_spin_orbit_eV": 0.32, "dimensions_of_bonding": 3, "is_polar": false, "nearest_neighbours_Å": {"Ag–Te": 2.74, "Bi–Te": 2.98}, "neighbours": {"Ag1": "6 Te (2 at 2.95, 2 at 3.02 and 2 at 3.56 Å) and 4 Ag at 2.97 Å [AgTe₆ octahedron, uneven bonds, angles 79 to 101°]", "Ag2": "4 Te (3 at 2.74 to 3.11 and 1 at 3.51 Å) and 3 Ag (1 at 2.81, 1 at 2.94 and 1 at 2.97 Å) [AgTe₄, all to one side, with angles of 81 to 132°; 1 more Te at 3.77 Å]", "Bi": "6 Te (2 at 2.98, 2 at 3.08 and 2 at 3.39 Å)", "Te1": "6 Ag (4 at 2.74 to 3.02 and 2 at 3.51 Å) and 1 Bi at 3.08 Å", "Te2": "5 Ag (2 at 2.81, 2 at 3.11 and 1 at 3.56 Å) and 2 Bi at 2.98 and 3.39 Å"}, "lowest_mixture_of_other_formulas": [{"formula": "Ag2Te", "space_group": "P2_1/c", "share_of_atoms": 0.75, "formation_energy_eV_per_atom": -0.081, "structure_is_from": "the Materials Project"}, {"formula": "Bi2Te3", "space_group": "R-3m", "share_of_atoms": 0.25, "formation_energy_eV_per_atom": -0.268, "structure_is_from": "the Materials Project"}], "energy_above_that_mixture_meV_per_atom": 41}, "structure": {"origin_choice": 2, "cell": {"a": 11.343, "b": 10.039, "c": 4.548}, "sites": [["Ag", "2a", 0.25, 0.25, 0.1146], ["Ag", "8g", 0.0636, 0.0503, 0.2414], ["Bi", "2b", 0.25, 0.75, 0.6389], ["Te", "4e", 0.25, 0.0572, 0.6252], ["Te", "4f", 0.5542, 0.25, 0.9254]], "relaxed_in": "r²SCAN+rVV10", "before_relaxation": {"source": "a calculated one from the Alexandria database", "space_group": "Pmmn", "origin_choice": 2, "cell": {"a": 9.515, "b": 10.373, "c": 5.493}, "sites": [["Ag", "2a", 0.25, 0.25, 0.2217], ["Ag", "8g", 0.0602, 0.0011, 0.245], ["Bi", "2b", 0.25, 0.75, 0.616], ["Te", "4e", 0.25, 0.0542, 0.6211], ["Te", "4f", 0.5301, 0.25, 0.9964]]}}, "notes_on_the_results": {"notes": ["With a gap as narrow as this crystal's, r²SCAN+rVV10 can put the wrong valley lowest, as it does in Ge.", "The crystal's relaxation moved far from the starting structure.", "Through its 6 Te, Ag1 shares faces with 4 Ag, edges with 2 Ag, and corners with 12 Ag (Ag–Te–Ag 95 to 129°) and 8 Bi. Through its 4 Te, Ag2 shares a face with 1 Ag, edges with 2 Ag and 2 Bi, and corners with 11 Ag (Ag–Te–Ag 91 to 166°) and 2 Bi. Through its 6 Te, Bi shares edges with 8 Ag and 2 Bi, and corners with 16 Ag.", "No moments survive from a start with parallel spins.", "The band gap is indirect, from the zone-boundary point k = (0.5, 0.5, 0.5) to a point near k = (0, 0, 0.14). The least direct gap lies at Γ. Here k is in the reciprocal axes of the conventional cell."]}, "run_times": {"relaxation_and_ground_state": ["The learned potential PET-MAD, first guess at the structure, which DFT may not use (20 atoms): 13 s on 4 vCPUs (AMD EPYC).", "r²SCAN+rVV10 single point, 3 runs (20 atoms): from 8 s (84 k-points) to 19 s (96 k-points) on 16 vCPUs (AMD EPYC), summing to 36 s.", "r²SCAN+rVV10 single point, 3 runs (20 atoms, 24 k-points): from 13 s to 20 s (spin-polarised, light settings) on 4 vCPUs (AMD EPYC), summing to 50 s.", "r²SCAN+rVV10 relaxation (20 atoms, 32 k-points, 15 steps): 3.6 min on 4 vCPUs (Intel Xeon Platinum 8488C).", "r²SCAN+rVV10 relaxation (20 atoms, 40 k-points, 2 steps): 8 s on 16 vCPUs (AMD EPYC).", "r²SCAN+rVV10 single point with band energies, 3 runs (20 atoms, 40 k-points): from 21 s (bands at 10 k-points) to 62 s (bands at 31 k-points) on 4 vCPUs, summing to 2.3 min.", "r²SCAN+rVV10+SOC single point with band energies (20 atoms, 24 k-points, bands at 13 k-points): 28 s on 16 vCPUs (AMD EPYC).", "Together these used 47 vCPU-minutes."]}}